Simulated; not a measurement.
{"formula": "YNi3Ga2", "space_group": "P-62m", "property": "optical response and colour of a metal", "method": {"name": "r²SCAN", "program": "dft", "known_error": "In our tests on 21 metals, its reflectance near 633 nm missed the measured one by 4 percentage points in the median, but by 19 to 28 in copper, TiN and AuAl₂, and in an earlier test by 38 in VN."}, "notes": ["The spectrum is that of independent particles, without local fields or spin–orbit coupling. The free electrons' damping isn't calculated, but taken as 0.1 eV. The transitions between bands are smeared by 0.1 eV, and their lifetimes, which would smooth peaks and dips, are left out.", "A reflectance is a flat surface's at normal incidence, and the colour is that of its mirror reflection in daylight. They and ε are means over polarisations. The film is free-standing and has that mean ε, and the sunlight is AM1.5G. The sphere is far smaller than the wavelength, and a value for a range is a mean over photon energy.", "The lowest plasmon is taken as the first energy at which ε₁ rises through zero with an ε₂ under 2, or under 5 if that zero is sharp. The strongest peak of energy loss can lie far higher. Over 8 eV ε₁ often grazes zero, so the plasmon can be many eV wide, and another zero could have counted. Its energy hasn't been tested against measurement."], "structure": {"cell": {"a": 8.72, "c": 4.037}, "sites": [["Y", "1a", 0, 0, 0], ["Y", "2d", "1/3", "2/3", 0.5], ["Ni", "3g", 0.29, 0, 0.5], ["Ni", "6j", 0.1716, 0.7981, 0], ["Ga", "3f", 0.4772, 0, 0], ["Ga", "3g", 0.7282, 0, 0.5]], "relaxed_in": "r²SCAN", "starting_structure": "a guess, made by putting other elements into another crystal's structure, and relaxing or resizing it with learned potentials"}, "values": {"unscreened_plasma_energy_of_free_electrons_eV": 3.19, "least_unscreened_plasma_energy_over_polarisations_eV": 3.0, "polarisation_of_plasmon_and_onset": "along c", "lowest_plasmon_eV": 14.47, "interband_onset_eV": null, "reflectance_percent": {"450 nm": 48, "550 nm": 54, "633 nm": 54, "650 nm": 54}, "permittivity_at_633_nm": {"ε1": -2.5, "ε2": 17}, "interband_ε2": {"0.5 eV": 114, "0.75 eV": 57, "1 eV": 30, "1.25 eV": 23, "1.5 eV": 19, "2 eV": 17, "3 eV": 10, "5 eV": 7.5}, "plasmonic_quality_−ε1/ε2_at_633_nm": 0.14, "colour_CIELAB": {"L*": 79, "a*": -2, "b*": 6, "C*": 6}, "sunlight_absorbed_by_an_opaque_piece_percent": 39, "daylight_through_a_10_nm_film_percent": 28, "width_of_hyperbolic_range_eV": 0.0, "absorption_of_a_small_sphere_in_water_um2_per_um3": {"400 to 700 nm": 20, "700 to 1350 nm": 6.2}, "mean_interband_ε2_from_800_to_2500_nm": 42}, "ground_state": {"method": "r²SCAN", "program": "dft", "energy_above_hull_meV_per_atom": 0, "magnetic_order": "none"}, "notes_on_the_results": {"notes": ["The free electrons' plasma energy is 3.19 eV (3.0 across c and 3.5 along c). The plasmon is given for light polarised along c, where the crystal conducts best. That polarisation's ε₁ first rises through zero at 1.78 eV, but with an ε₂ of 16 that is too damped to count as a plasmon. The lowest zero that is sharp, or has little loss, is the plasmon at 14.47 eV.", "For light polarised along c, the ε₂ of the transitions between bands is already over 1 at 0.3 eV, the lowest energy that is looked at, so no onset is given. A clear window, in which it stays under 1 just above the plasmon, is looked for only where the plasmon lies under 5 eV.", "At 633 nm, by axis, ε is −4.1 + 18i across c and 0.73 + 17i along c. Depending on the polarisation, it reflects 57% across c and 50% along c, a contrast of 6 points by the unrounded values.", "The absorption of a small sphere of it in water has no strong, clear peak between 0.5 and 5 eV, but rises to 61 μm² per μm³ by 5 eV. The sphere's plasmon needs ε₁ near −3.5 and a small ε₂.", "From 4.14 eV to 5.02 eV, ε₁ is negative for one polarisation and positive for another, and that is the widest of several such stretches. But to count as hyperbolic it has to be larger in size than ε₂ in both, and no such range is 0.05 eV wide. Within that stretch it comes nearest at 4.88 eV, where ε is −0.87 + 7.2i across c and 0.87 + 7.8i along c."]}, "run_times": {"this_property": ["r²SCAN single point with independent-particle optics (18 atoms, 275 k-points, 281 bands, k·p interpolation between the k-points): 2.6 min on 4 vCPUs (AMD EPYC)."]}}